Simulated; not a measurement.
{"formula": "CsBSe2", "space_group": "C2/c", "property": "spin–orbit splittings at the band edges", "method": {"name": "r²SCAN with spin–orbit coupling", "program": "dft", "known_error": "In our tests on 11 semiconductors with no atom heavier than tellurium, r²SCAN's split-off energies were typically 5% under the measured ones (in Carrier and Wei, arXiv:cond-mat/0403409), while its gaps are usually too narrow, and its spin splittings have had only one test against measurement (Sakano et al., arXiv:1205.3005)."}, "notes": ["The bands, and so the gap, were made self-consistent with spin–orbit coupling, with no atom moved.", "The crystal has an inversion, which with time reversal keeps every level twofold, so no band's spins are split.", "Coordinates of k are in the reciprocal axes of the conventional cell.", "The remaining notes are on the crystal's structure and ground state.", "The gap in r²SCAN+rVV10 is typically 20 to 30% too narrow, by our tests."], "values": {"r²SCAN_gap_without_the_coupling_eV": 2.73, "r²SCAN_gap_with_the_coupling_eV": 2.73, "valence_top_at": "near k = (0, 0.5, 0)", "conduction_bottom_at": "near k = (0.3, 0, −0.55)", "valence_spin_splitting_meV": 0, "valence_spin_splitting_coefficient_α_eV_Å": 0, "conduction_spin_splitting_meV": 0, "conduction_spin_splitting_coefficient_α_eV_Å": 0}, "structure": {"cell": {"a": 7.071, "b": 12.513, "c": 5.604, "beta": 113.02}, "sites": [["Cs", "4e", 0, 0.1416, 0.25], ["B", "4e", 0, 0.5006, 0.25], ["Se", "8f", 0.1558, 0.4079, 0.0783]], "relaxed_in": "r²SCAN+rVV10", "starting_structure": "a calculated one from the Open Quantum Materials Database"}, "ground_state": {"method": "r²SCAN+rVV10", "program": "dft", "energy_above_hull_meV_per_atom": 21, "magnetic_order": "none"}, "notes_on_the_results": {"notes": ["Without the coupling, neither edge is a threefold level that lies clear of the other bands, so no split-off energy is given."]}, "run_times": {"this_property": ["r²SCAN single point, 2 runs (8 atoms): 11 s (48 k-points) and 32 s (162 k-points) on 4 vCPUs (Intel Xeon).", "r²SCAN single point with band energies, 2 runs (8 atoms, 48 k-points): 24 s (bands at 39 k-points) and 28 s (bands at 99 k-points) on 4 vCPUs (Intel Xeon).", "r²SCAN+SOC single point with band energies (8 atoms, 48 k-points, with a search for the band edges over many further k-points): 15 s on 16 vCPUs (Intel Xeon).", "Together these used 10 vCPU-minutes."]}}